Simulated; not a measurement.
{"formula": "K2Te", "space_group": "Fm-3m", "property": "the band gap in LAK, TASK, mTASK or HLE17, semilocal stand-ins for a hybrid", "method": {"name": "a meta-GGA made for gaps, starting from the crystal as relaxed in r²SCAN+rVV10", "program": "VASP 6.6.1", "settings": {"functional": "HLE17"}, "run_in": "HLE17", "in_general": "Each meta-GGA is self-consistent on the ground state's structure and magnetic order, without spin–orbit coupling. In our tests against measured gaps, mean errors for s–p semiconductors and wide-gap insulators were: TASK +0.1 and −0.5 eV, mTASK +0.4 and +0.5, LAK −0.2 and −2.4, HLE17 −0.3 and −1.7, and r²SCAN −0.6 and −2.5. All were low for oxides with empty d shells, and TASK averaged −0.7 in oxides and fluorides. VASP gives the levels, and our own scripts find the band edges. Any check in GPAW calls Libxc through a wrapper of our own for LAK and HLE17, and makes some of its PAW files afresh.", "caveats": ["HLE17's authors scaled its exchange and correlation empirically, partly to match semiconductors' measured band gaps, and this crystal may have been among those used."]}, "values": {"band_gap_in_HLE17_in_eV": 3.34, "excess_of_the_least_direct_gap_over_the_band_gap_in_HLE17_in_eV": 0.04}, "structure": {"cell": {"a": 8.12}, "sites": [["K", "8c", 0.25, 0.25, 0.25], ["Te", "4a", 0, 0, 0]], "relaxed_in": "r²SCAN+rVV10", "starting_structure": "a measured one from the Crystallography Open Database"}, "notes_on_the_results": {"notes": ["Band gap in HLE17, by VASP, on the structure that r²SCAN+rVV10 gave: 3.34 eV, indirect, from L to Γ. The least direct gap is 3.37 eV, at Γ.", "Band gap in r²SCAN+rVV10 itself, by our DFT code in the ground state: 2.54 eV, indirect, from L to Γ."]}, "run_times": {"this_calculation": ["VASP, HLE17 ground state and band-edge search (3 atoms, 4×4×4 k-mesh): 70 s on 16 vCPUs (AMD EPYC)."]}}